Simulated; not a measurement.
{"formula": "Ag2PSe3", "space_group": "P2_12_12_1", "property": "electric field gradients and quadrupole couplings", "method": {"name": "r²SCAN", "program": "dft", "known_error": "In our tests on 74 crystals, 83 quadrupole couplings of various elements lay typically 10% from the measured ones, and within 25% four times in five, though small ones can be far off."}, "notes": ["The gradients are for atoms at rest. Vzz is the tensor's principal value of largest size. A site's number counts its element's sites in the structure's order.", "The remaining notes are on the crystal's structure and ground state.", "r²SCAN puts Cu's and Ag's filled d levels too high, so such a compound's gap is typically 0.6 to 1.1 eV too narrow, and can close."], "caution": "Some of these results are doubtful; see the notes after them.", "values": {"sites": {"Ag1": {"Vzz_1e21_V_per_m2": 6.93, "asymmetry": 0.11, "Vzz_axis": "at 70° to its shortest bond (to Se)"}, "Ag2": {"Vzz_1e21_V_per_m2": 9.17, "asymmetry": 0.88, "Vzz_axis": "at 84° to its shortest bond (to Se)"}, "Ag3": {"Vzz_1e21_V_per_m2": -9.15, "asymmetry": 0.85, "Vzz_axis": "towards a neighbouring Se"}, "Ag4": {"Vzz_1e21_V_per_m2": 5.34, "asymmetry": 0.2, "Vzz_axis": "at 79° to its shortest bond (to Se)"}, "P1": {"Vzz_1e21_V_per_m2": 0.6, "asymmetry": 0.94}, "P2": {"Vzz_1e21_V_per_m2": 0.58, "asymmetry": 0.83}, "Se1": {"Vzz_1e21_V_per_m2": 41.3, "asymmetry": 0.06}, "Se2": {"Vzz_1e21_V_per_m2": 43.3, "asymmetry": 0.3}, "Se3": {"Vzz_1e21_V_per_m2": 43.1, "asymmetry": 0.21}, "Se4": {"Vzz_1e21_V_per_m2": 43.5, "asymmetry": 0.31}, "Se5": {"Vzz_1e21_V_per_m2": 42.3, "asymmetry": 0.48}, "Se6": {"Vzz_1e21_V_per_m2": 42.4, "asymmetry": 0.11}}}, "structure": {"cell": {"a": 6.583, "b": 11.653, "c": 14.475}, "sites": [["Ag", "4a", 0.0325, 0.1966, 0.1094], ["Ag", "4a", 0.081, 0.3834, 0.6256], ["Ag", "4a", 0.0884, 0.6391, 0.6122], ["Ag", "4a", 0.2279, 0.2883, 0.3715], ["P", "4a", 0.07, 0.0049, 0.4558], ["P", "4a", 0.1112, 0.9707, 0.2991], ["Se", "4a", 0.0831, 0.6753, 0.0367], ["Se", "4a", 0.1103, 0.363, 0.9859], ["Se", "4a", 0.1288, 0.9868, 0.0187], ["Se", "4a", 0.1937, 0.4725, 0.2616], ["Se", "4a", 0.2051, 0.8831, 0.745], ["Se", "4a", 0.2364, 0.1962, 0.7867]], "relaxed_in": "r²SCAN", "starting_structure": "a measured one from the Crystallography Open Database"}, "ground_state": {"method": "r²SCAN", "program": "dft", "energy_above_hull_meV_per_atom": 0, "magnetic_order": "none"}, "notes_on_the_results": {"notes": ["By Löwdin's projections, Ag1's d orbitals hold 9.91 electrons, and dxy + dx²−y² − (dxz + dyz)/2 − dz² is 0.00, with z along the axis of Vzz; Ag2's d orbitals hold 9.90 electrons, and dxy + dx²−y² − (dxz + dyz)/2 − dz² is −0.01, with z along the axis of Vzz; Ag3's d orbitals hold 9.90 electrons, and dxy + dx²−y² − (dxz + dyz)/2 − dz² is +0.02, with z along the axis of Vzz. These counts move charge from anions to cations, so they compare only between sites with like neighbours, and to about 0.03 electron. A positive imbalance makes Vzz more positive, but uneven p orbitals, which aren't counted, often outweigh it.", "Where the asymmetry is near 1, Vzz's sign and axis say little."]}, "run_times": {"this_property": ["r²SCAN single point with electric field gradients (48 atoms, 40 k-points): 73 s on 16 vCPUs (AMD EPYC).", "r²SCAN single point (48 atoms, 40 k-points): 2.5 min on 16 vCPUs (AMD EPYC).", "Together these used 60 vCPU-minutes."]}}